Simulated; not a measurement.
{"formula": "CsKCuSb", "space_group": "Cmcm", "property": "Mössbauer parameters", "of": {"nucleus": "121Sb"}, "method": {"name": "r²SCAN+rVV10", "program": "dft", "known_error": "In our tests its isomer shifts missed 16 measured ones by 0.5 mm/s on average, and its quadrupole couplings missed 83 measured ones of various elements, three of them Sb's, by 10% in the median."}, "notes": ["The parameters are for atoms at rest. Velocities are for the γ ray of 37.13 keV. The coupling is eQVzz, for the ground level's tabulated quadrupole moment Q of −543 mb (Stone, IAEA, INDC(NDS)-0833, 2021).", "The isomer shift is against InSb, from the density at the nucleus by a straight line that is fitted to the measured shifts of 16 sites. In our tests that line put InSb itself at +0.47 mm/s, and not at zero. How well it ranks similar crystals hasn't been tested.", "Spin–orbit coupling is left out, which can move the gradients at and beside Sb. In our tests it moved some heavy elements' by next to nothing, and Bi's in Bi₂Se₃ by over half.", "The remaining notes are on the crystal's structure and ground state.", "Without spin–orbit coupling, a narrow gap in r²SCAN+rVV10 of a compound of Sb, Te, Hg or Tl can be too wide as well as too narrow."], "values": {"sites": {"Sb": {"isomer_shift_mm_per_s": 1.43, "quadrupole_coupling_mm_per_s": -0.52, "Vzz_1e21_V_per_m2": 1.2, "asymmetry": 0.38, "Vzz_axis": "along c"}}}, "structure": {"cell": {"a": 6.087, "b": 14.523, "c": 6.273}, "sites": [["Cs", "4c", 0, 0.4191, 0.25], ["K", "4c", 0, 0.7624, 0.25], ["Cu", "4a", 0, 0, 0], ["Sb", "4c", 0, 0.1325, 0.25]], "relaxed_in": "r²SCAN+rVV10", "starting_structure": "a guess, made by putting other elements into a known structure and scaling its cell"}, "ground_state": {"method": "r²SCAN+rVV10", "program": "dft", "energy_above_hull_meV_per_atom": 34, "magnetic_order": "none"}, "notes_on_the_results": {"notes": ["By Löwdin's projections, Sb's valence shell holds 1.66 s and 4.35 p electrons, of which the p orbital along the axis of Vzz holds 1.42 electrons, and the two across it 1.46 each on average. These counts move charge from anions to cations, so they compare only between sites with like neighbours, and to about 0.03 electron. In our tests an imbalance of under 0.2 electron followed the gradient poorly. In a few test crystals an s electron was worth about −19 mm/s of shift, and a p electron +1.", "The remaining notes are on the crystal's structure and ground state.", "The crystal's relaxation began in space group P2_1/m with 8 atoms in the primitive cell, and ended within 0.03 Å of the higher symmetry of space group Cmcm."]}, "run_times": {"this_property": ["r²SCAN+rVV10 single point with electric field gradients (8 atoms, 150 k-points): 27 s on 4 vCPUs (Intel Xeon).", "r²SCAN+rVV10 single point (8 atoms, 150 k-points): 43 s on 4 vCPUs (Intel Xeon).", "Together these used 4.7 vCPU-minutes."]}}